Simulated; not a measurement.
{"material": "amorphous SiO₂/largely crystalline HfO₂ with an oxide layer of 75% Be and 25% Mg", "family": "dipole layers between amorphous silica and largely crystalline hafnia", "design": {"dopant": "Be", "codopant": "Mg", "share": 25}, "added_cations_1e14_per_cm2": {"Be": 5.44, "Mg": 1.81}, "method": "Learned potentials made this structure. NEP89 quenched the two films, and PET-MAD relaxed them, and then, with every mass set to 25 u, melted the middle of the stack at 5000 K, held it at 3200 K for 4.5 ps, cooled it to 1400 K in 9 ps and then to 100 K, and relaxed it. r²SCAN at 500 eV (PAW, Γ point, dipole correction) then relaxed it for up to 12 steps, towards 0.12 eV/Å. Atoms tagged 0 stayed where the potentials put them, and those tagged 2 moved as one body. The undoped stacks' and crystalline oxides' values were calculated beforehand in the DFT code, with the same PAW files. A threshold shift is the vacuum step of a blank, which is the same stack with a layer of HfO₂, less this stack's.", "check_against_measurements": "This method missed its check: for six elements, differences between mean shifts were 0.32 V off, where 0.25 was allowed and predicting no change gives 0.44. That supports a large change's direction, and not its size. The other quantities are unchecked. No measured shift was compared for Be.", "limits": "There is no silicon channel, gate metal or fixed charge, and the layer was put at the interface by hand. The potentials have no explicit long-range electrostatics. PET-MAD's energies favour large dipoles more than r²SCAN's do, so it probably exaggerates differences between layers. The slab's free faces can set its gap. The melt's height is fixed by an assumed volume for each oxide, which the added thickness mostly repeats.", "note": "This is one small glass. Its step scatters from glass to glass by 0.6 to 1.2 V, depending on the layer, so only the mean of many is a prediction. A state's shares are as the DFT code divides it among the atoms, and another division would give other shares.", "zero_of_the_shifts": "The blank only adds HfO₂ to HfO₂, which should shift nothing, yet its vacuum step lies 0.26 ± 0.05 V from that of the stack with no layer, for an unknown cause. So the zero of these shifts is unsure by about that much, and those from the blank were mostly more negative than the measured ones.", "threshold_shift_of_all_cells_V": {"mean": 0.016, "standard_error": 0.08, "cells": 127, "mean_from_the_stack_with_no_layer": 0.277}, "r2SCAN": {"vacuum_step_hafnia_less_silica_eV": -2.509, "slab_gap_eV": 3.449, "highest_filled_state_shares": {"O": 0.95, "Si": 0.03, "Hf": 0.0, "Be": 0.02, "Mg": 0.0}, "lowest_empty_state_shares": {"O": 0.42, "Si": 0.0, "Hf": 0.58, "Be": 0.0, "Mg": 0.0}, "threshold_shift_V": 1.086, "largest_force_left_eV_per_angstrom": 0.076, "dopants": {"Be": {"effective_coordination_number": 3.36, "oxygen_bond_angstrom": 1.595, "share_of_its_oxygens_on_Si": 0.47, "share_of_its_oxygens_on_Hf": 0.68}, "Mg": {"effective_coordination_number": 4.74, "oxygen_bond_angstrom": 2.091, "share_of_its_oxygens_on_Si": 0.55, "share_of_its_oxygens_on_Hf": 0.55}}, "Si_O_Si_bridges": 41, "oxygens_on_one_Si": 14, "O_O_bonds": 0}, "structure_from_the_learned_potentials": {"cell_angstrom": [10.5, 10.5, 27.0], "elements": "O O Si O O O O O O Si Si O Si Si Si O O O Si O O O Si O O O Si Si O O Si O O O Si O Si O O Si O O O O O Si O Si O Si Si O O Si Si Si O O O O O Si O O O O Si Si O O O O Hf Hf O Hf O O Hf O Hf O O Hf Hf O Hf O Hf O O O O O O Hf O O O O O Hf O Hf O O Hf Hf O O Hf O O O O O O O O O Hf O O O O Hf O O Hf Hf Hf O O Hf O Hf Hf O O O O O Hf O Be O Be Be Be O O O O Be Mg O O Be Mg O", "tags": "1000010001111101010001000001111010010001110111011001110010010001001010101112121211112221212222111111221111212121222121221211221211112222222211221111111111111111", "positions_angstrom": [[5.227, 4.405, 10.026], [2.27, 1.735, 8.252], [4.449, 5.534, 6.055], [8.019, 7.15, 5.062], [8.524, 3.012, 6.286], [0.25, 5.676, 10.57], [5.318, 6.712, 5.314], [0.569, 9.319, 8.502], [6.514, 10.289, 7.552], [3.279, 0.823, 9.324], [3.19, 10.335, 12.163], [5.745, 8.51, 9.512], [10.317, 2.718, 12.321], [8.724, 7.535, 15.249], [6.81, 8.898, 8.37], [8.138, 3.654, 16.058], [5.598, 1.404, 5.689], [8.335, 9.024, 8.978], [6.651, 0.181, 5.954], [6.735, 7.722, 7.26], [9.37, 0.597, 7.706], [6.306, 2.193, 11.675], [8.494, 4.187, 7.399], [1.124, 5.967, 8.178], [9.398, 8.479, 6.753], [2.342, 7.92, 7.031], [1.857, 1.486, 6.664], [8.845, 3.014, 9.806], [4.876, 1.154, 9.618], [4.597, 6.799, 16.42], [8.087, 4.554, 12.211], [7.057, 4.287, 8.1], [4.125, 3.446, 12.291], [2.818, 5.676, 5.961], [5.484, 4.293, 8.444], [1.192, 6.819, 12.77], [4.62, 2.615, 6.187], [8.17, 0.663, 5.517], [8.886, 5.684, 6.983], [5.894, 8.962, 11.083], [7.251, 7.121, 14.725], [6.419, 7.736, 11.95], [1.88, 10.378, 6.432], [4.502, 9.508, 11.759], [10.01, 2.407, 10.765], [1.634, 5.988, 9.737], [4.791, 5.529, 7.65], [0.264, 5.61, 12.169], [6.809, 10.303, 10.898], [1.972, 9.331, 7.666], [1.638, 6.504, 6.711], [8.246, 4.306, 10.634], [0.653, 1.486, 12.901], [4.081, 4.668, 11.17], [9.27, 1.555, 6.382], [6.573, 7.714, 5.64], [2.158, 7.413, 10.266], [0.367, 1.914, 6.106], [4.869, 4.063, 5.455], [7.627, 1.949, 9.519], [4.868, 2.918, 7.789], [9.285, 6.987, 6.101], [3.149, 9.836, 8.658], [5.583, 2.059, 14.251], [9.59, 3.572, 8.427], [6.321, 9.27, 5.168], [6.368, 1.288, 10.382], [9.541, 9.507, 8.009], [2.688, 0.716, 10.877], [3.066, 2.214, 5.867], [2.706, 4.847, 10.275], [0.346, 6.641, 5.709], [1.2, 8.45, 14.347], [0.768, 6.546, 17.236], [1.349, 10.178, 15.419], [2.87, 0.996, 20.401], [4.442, 1.488, 16.361], [8.12, 10.088, 19.922], [6.336, 2.446, 16.236], [6.368, 7.683, 21.935], [9.532, 2.066, 16.668], [8.827, 3.246, 12.966], [9.684, 6.058, 18.377], [4.56, 10.363, 17.695], [9.869, 6.244, 20.412], [2.866, 4.87, 21.886], [8.123, 3.579, 21.508], [1.102, 1.74, 16.944], [4.621, 8.831, 21.506], [2.802, 3.083, 15.024], [1.121, 7.36, 20.12], [4.618, 2.114, 20.115], [4.62, 7.362, 20.117], [2.868, 10.12, 21.869], [6.36, 3.602, 17.913], [6.022, 8.113, 15.972], [0.306, 8.468, 17.458], [9.666, 3.296, 18.214], [8.178, 8.554, 16.447], [6.359, 0.894, 18.246], [9.868, 7.682, 21.935], [2.87, 6.243, 20.412], [3.099, 8.97, 17.386], [1.375, 3.444, 18.134], [2.755, 6.321, 18.13], [6.536, 6.079, 18.217], [6.369, 6.246, 20.409], [1.572, 1.618, 14.67], [9.874, 2.429, 21.928], [3.369, 0.64, 13.598], [8.12, 8.834, 21.507], [9.767, 8.345, 14.319], [8.125, 4.838, 19.929], [1.124, 2.114, 20.11], [1.115, 10.085, 19.922], [2.012, 7.253, 15.675], [6.372, 10.126, 21.878], [5.155, 9.806, 15.433], [4.625, 10.086, 19.923], [9.874, 4.872, 21.886], [1.3, 10.133, 17.635], [2.87, 2.426, 21.935], [6.098, 8.92, 17.813], [0.951, 4.612, 16.71], [4.615, 4.836, 19.929], [4.619, 3.579, 21.51], [10.362, 2.668, 14.99], [6.37, 4.872, 21.88], [4.774, 5.088, 17.698], [8.132, 4.78, 17.862], [7.879, 10.044, 17.81], [9.76, 0.469, 18.13], [8.118, 7.363, 20.118], [9.872, 0.994, 20.402], [6.37, 2.432, 21.931], [1.12, 8.829, 21.506], [6.37, 0.997, 20.403], [2.872, 7.68, 21.938], [9.869, 10.124, 21.877], [8.121, 2.114, 20.115], [3.322, 3.545, 17.777], [2.879, 0.778, 18.4], [1.122, 3.578, 21.508], [1.12, 4.834, 19.927], [5.887, 6.358, 12.288], [4.962, 4.094, 15.895], [3.22, 7.447, 16.92], [1.991, 7.753, 11.696], [3.686, 2.958, 16.317], [7.879, 0.965, 16.273], [9.526, 6.204, 15.784], [9.238, 5.681, 12.784], [2.104, 9.104, 12.55], [4.673, 0.756, 14.709], [9.492, 4.431, 14.722], [6.683, 5.055, 12.741], [0.725, 4.099, 12.632], [5.357, 2.487, 12.733], [4.13, 4.194, 14.092], [4.365, 5.958, 12.126]]}, "structure_after_r2SCAN": {"cell_angstrom": [10.5, 10.5, 27.0], "elements": "O O Si O O O O O O Si Si O Si Si Si O O O Si O O O Si O O O Si Si O O Si O O O Si O Si O O Si O O O O O Si O Si O Si Si O O Si Si Si O O O O O Si O O O O Si Si O O O O Hf Hf O Hf O O Hf O Hf O O Hf Hf O Hf O Hf O O O O O O Hf O O O O O Hf O Hf O O Hf Hf O O Hf O O O O O O O O O Hf O O O O Hf O O Hf Hf Hf O O Hf O Hf Hf O O O O O Hf O Be O Be Be Be O O O O Be Mg O O Be Mg O", "tags": "1000010001111101010001000001111010010001110111011001110010010001001010101112121211112221212222111111221111212121222121221211221211112222222211221111111111111111", "positions_angstrom": [[5.156, 4.462, 10.015], [2.27, 1.735, 8.252], [4.449, 5.534, 6.055], [8.019, 7.15, 5.062], [8.524, 3.012, 6.286], [0.127, 5.701, 10.482], [5.318, 6.712, 5.314], [0.569, 9.319, 8.502], [6.514, 10.289, 7.552], [3.241, 0.833, 9.304], [2.99, 10.391, 12.084], [5.691, 8.571, 9.478], [10.107, 2.818, 12.315], [8.216, 7.709, 14.986], [6.81, 8.898, 8.37], [7.759, 3.777, 15.829], [5.598, 1.404, 5.689], [8.329, 9.032, 8.988], [6.651, 0.181, 5.954], [6.735, 7.722, 7.26], [9.37, 0.597, 7.706], [6.212, 2.282, 11.636], [8.494, 4.187, 7.399], [1.124, 5.967, 8.178], [9.398, 8.479, 6.753], [2.342, 7.92, 7.031], [1.857, 1.486, 6.664], [8.746, 3.042, 9.766], [4.82, 1.166, 9.628], [4.048, 6.898, 16.196], [7.86, 4.597, 12.096], [7.057, 4.287, 8.1], [3.952, 3.396, 12.202], [2.818, 5.676, 5.961], [5.484, 4.293, 8.444], [0.856, 6.974, 12.664], [4.62, 2.615, 6.187], [8.17, 0.663, 5.517], [8.886, 5.684, 6.983], [5.722, 9.0, 11.058], [6.72, 7.26, 14.555], [6.154, 7.728, 11.896], [1.88, 10.378, 6.432], [4.31, 9.552, 11.716], [9.898, 2.494, 10.753], [1.562, 5.982, 9.732], [4.791, 5.529, 7.65], [-0.002, 5.716, 12.068], [6.678, 10.326, 10.978], [1.972, 9.331, 7.666], [1.638, 6.504, 6.711], [8.092, 4.35, 10.528], [0.494, 1.567, 12.789], [3.96, 4.628, 11.113], [9.27, 1.555, 6.382], [6.573, 7.714, 5.64], [2.097, 7.394, 10.272], [0.367, 1.914, 6.106], [4.869, 4.063, 5.455], [7.563, 1.93, 9.511], [4.868, 2.918, 7.789], [9.285, 6.987, 6.101], [3.149, 9.836, 8.658], [5.394, 1.984, 14.138], [9.59, 3.572, 8.427], [6.321, 9.27, 5.168], [6.299, 1.31, 10.397], [9.541, 9.507, 8.009], [2.555, 0.786, 10.806], [3.066, 2.214, 5.867], [2.592, 4.806, 10.239], [0.346, 6.641, 5.709], [0.72, 8.669, 14.107], [0.253, 6.808, 16.967], [0.926, 10.332, 15.264], [2.388, 1.239, 20.116], [3.942, 1.642, 16.091], [7.638, 10.331, 19.637], [5.952, 2.53, 16.044], [5.887, 7.926, 21.651], [9.123, 2.233, 16.414], [8.598, 3.326, 12.863], [9.208, 6.276, 18.118], [4.098, 10.511, 17.443], [9.388, 6.487, 20.127], [2.384, 5.113, 21.601], [7.641, 3.822, 21.224], [0.699, 1.977, 16.77], [4.139, 9.074, 21.221], [2.408, 3.359, 14.759], [0.639, 7.603, 19.835], [4.137, 2.358, 19.83], [4.138, 7.605, 19.833], [2.386, 10.363, 21.584], [5.944, 3.834, 17.688], [5.578, 8.156, 15.95], [-0.229, 8.699, 17.236], [9.239, 3.504, 17.972], [7.711, 8.704, 16.222], [5.899, 1.133, 17.907], [9.386, 7.925, 21.65], [2.388, 6.486, 20.127], [2.628, 9.106, 17.206], [0.903, 3.749, 17.824], [2.162, 6.499, 17.874], [6.102, 6.343, 17.832], [5.887, 6.489, 20.124], [1.335, 1.754, 14.547], [9.392, 2.673, 21.644], [3.101, 0.695, 13.52], [7.638, 9.077, 21.222], [9.277, 8.517, 14.072], [7.643, 5.081, 19.644], [0.642, 2.357, 19.825], [0.634, 10.329, 19.637], [1.511, 7.483, 15.436], [5.89, 10.369, 21.593], [4.759, 9.88, 15.38], [4.144, 10.33, 19.638], [9.393, 5.115, 21.602], [0.847, 10.332, 17.414], [2.388, 2.669, 21.651], [5.684, 9.112, 17.722], [0.369, 4.824, 16.331], [4.134, 5.079, 19.645], [4.138, 3.822, 21.226], [10.032, 2.711, 14.751], [5.889, 5.116, 21.595], [4.365, 5.204, 17.409], [7.707, 4.977, 17.558], [7.448, 10.219, 17.537], [9.313, 0.69, 17.898], [7.637, 7.606, 19.833], [9.39, 1.238, 20.118], [5.888, 2.676, 21.647], [0.638, 9.073, 21.222], [5.888, 1.24, 20.119], [2.391, 7.923, 21.653], [9.388, 10.367, 21.592], [7.64, 2.357, 19.831], [2.864, 3.766, 17.45], [2.444, 0.963, 18.133], [0.641, 3.822, 21.223], [0.638, 5.078, 19.642], [5.664, 6.368, 12.311], [4.604, 4.204, 15.613], [2.7, 7.6, 16.686], [1.748, 7.838, 11.63], [3.311, 3.166, 16.008], [7.507, 1.089, 16.011], [9.014, 6.402, 15.563], [8.962, 5.792, 12.62], [1.845, 9.212, 12.419], [4.35, 0.814, 14.587], [9.397, 4.608, 14.633], [6.468, 5.065, 12.653], [0.466, 4.244, 12.65], [5.206, 2.533, 12.675], [3.706, 4.517, 13.814], [4.125, 5.871, 12.207]]}, "run_times": ["melt and quench of 2 cells with the learned potential PET-MAD, 64 runs (160 atoms): 1,995 to 9,053 s each on 4 vCPUs (AMD EPYC, Intel Xeon).", "r²SCAN relaxation, 128 runs (160 atoms): 138 to 1,126 s each on 16 vCPUs (AMD EPYC, Intel Xeon).", "HSE06 single point, 4 runs (160 atoms): 583 to 738 s each on 16 vCPUs (Intel Xeon)."]}